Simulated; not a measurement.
{"formula": "Rb3NaMn2Br8", "space_group": "P-3m1", "property": "magnetic ground state among collinear orders", "method": {"name": "r²SCAN+U+rVV10 (U = 1.7 eV on Mn)", "program": "dft", "known_error": "On oxides and halides with a U in our tests, it told rightly whether a magnet has a net moment or is an antiferromagnet in 158 of 184, missed measured ordered moments by 0.3 μB on average, and gave an order to 10 of 11 that really have none. Its competing phases and elements may have used any of our builds. Put on one zero, their energies agreed within 0.13 meV per atom in nine of ten, but about one magnetic run in fifty ended in another state."}, "notes": ["The moments are spins alone, and a site's is that within a sphere whose radius is about 0.4 of its atom's shortest bond.", "In our tests on five chlorides and bromides, the gap in r²SCAN with a U was up to 1.5 eV too narrow."], "caution": "Some of these results are doubtful; see the notes after them.", "structure": {"cell": {"a": 7.639, "c": 9.653}, "sites": [["Rb", "1a", 0, 0, 0], ["Rb", "2d", "1/3", "2/3", 0.3953], ["Na", "1b", 0, 0, 0.5], ["Mn", "2d", "1/3", "2/3", 0.8063], ["Br", "2d", "1/3", "2/3", 0.0587], ["Br", "6i", 0.1639, 0.8361, 0.6896]], "relaxed_in": "r²SCAN+U+rVV10 (U = 1.7 eV on Mn)", "starting_structure": "a calculated one from the Alexandria database"}, "values": {"magnetic_order": "antiferromagnetic", "kind_of_order_is_decided_in_this_method": true, "net_moment_μB_per_formula_unit": 0.0, "site_moments_μB": {"Mn": [4.37, -4.37]}, "list_of_orders": [{"order": "the ground state's order (spins opposed in 2/3 of the Mn–Mn pairs at 5.78 Å and 2/3 at 7.38 Å)", "energy_meV_per_magnetic_atom": -1.4}, {"order": "spins opposed in 1/3 of the Mn–Mn pairs at 5.78 Å and 2/3 at 7.38 Å", "energy_meV_per_magnetic_atom": -1.3}, {"order": "spins opposed in 2/3 of the Mn–Mn pairs at 5.78 Å and 1/3 at 7.38 Å", "energy_meV_per_magnetic_atom": -1.2}, {"order": "spins opposed in all of the Mn–Mn pairs at 5.78 Å and all at 7.38 Å", "energy_meV_per_magnetic_atom": -1.1}, {"order": "parallel spins", "energy_meV_per_magnetic_atom": 0}]}, "ground_state": {"method": "r²SCAN+U+rVV10", "program": "dft", "energy_above_hull_meV_per_atom": 60}, "notes_on_the_results": {"notes": ["By their coarse meshes of k-points, the list's energies can be several meV off.", "Spins are opposed in 2/3 of the Mn–Mn pairs at 5.78 Å and in 2/3 at 7.38 Å. The spins form alternating (102) layers, 3.9 Å apart.", "This is the lowest state found from eight collinear starts. The list's distances and energies, per Mn, are from rougher runs with fewer k-points, on the structure relaxed from parallel spins. With the full k-points, and relaxed only where that promised a gain, this state lies 1.4 meV per Mn below parallel spins. Relaxing this order promised next to no gain, so its structure is the one to which the parallel start relaxed. The list leaves out further states, from −1.1 up."]}}